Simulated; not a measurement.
{"formula": "PtSnSe", "space_group": "Pca2_1", "property": "point defect", "of": {"defect": "Se vacancy"}, "method": {"name": "HSE06 supercell at one k-point, with the atoms held where r²SCAN left them after a search in PBEsol, and corrected for its size", "program": "VASP 6.6.1, with our DFT code for the band gap and the permittivities, our DFT code for the step to the valence-band top, and pydefect 0.10.1 for the correction", "known_error": "Seven anion vacancies' levels were 0.5 eV from measured ones on average. Any check of this hybrid's levels against measurement, here or in the notes, used r²SCAN's step from the supercell's highest filled level to the valence-band top. None was repeated with the hybrid's own step, which is used here. That step is calculated in our DFT code, and is taken to be the same in VASP."}, "notes": ["Charges from +2 to −2 were calculated, in a supercell of 48 atoms whose images lie 10.9 Å apart. There, at one mean-value k-point, away from Γ, VASP relaxed 14 defect structures with PBEsol, and then, with r²SCAN, the best at each charge that the defect held. A relaxation stops, often at its first step in the second functional, once it is predicted to gain under 4 meV more in the first or 8 meV in the second, and that gain is counted. One that runs out of steps may have up to 50 meV left. The size correction (after Kumagai and Oba) uses a static permittivity of 25 to 29 by axis."], "caution": "The crystal's structure or ground state is in some doubt; see the notes after the results.", "values": {"host_band_gap_eV": 0.64, "stable_charges": [2, 0], "further_charges_may_be_stable": true, "transition_levels": [{"charges": "+2/0", "above_valence_band_eV": 0.41, "below_conduction_band_eV": 0.23}]}, "structure": {"cell": {"a": 6.319, "b": 6.335, "c": 6.297}, "sites": [["Pt", "4a", 0.0009, 0.2457, 0], ["Sn", "4a", 0.1207, 0.6276, 0.1201], ["Se", "4a", 0.1223, 0.1286, 0.3783]], "relaxed_in": "r²SCAN", "starting_structure": "a calculated one from the Materials Cloud three-dimensional crystals database, as copied in the data set Massive Atomic Diversity"}, "ground_state": {"method": "r²SCAN", "program": "our DFT code", "energy_above_hull_meV_per_atom": 0, "magnetic_order": "none"}, "notes_on_the_results": {"notes": ["VASP then ran HSE06 on three of the defect's structures and on the perfect cell, with the atoms held. Those are the states that were stable in r²SCAN or might become so, and the hybrid hasn't tested any other charge. The valence-band top is the perfect cell's highest level, moved by HSE06's own step from its k-point to the true top, and the gap of 0.6 eV is HSE06's by our DFT code. These values leave out spin–orbit coupling, which hardly changes the ground state's gap. The step from the perfect cell's highest filled level to the valence-band top is 0.43 eV, by two HSE06 runs in our DFT code on r²SCAN's structures: the perfect supercell at its one k-point, and the crystal's own cell on a k-mesh. Having only one k-point shifts that level, usually downwards through the exact exchange, and counting the step from it cancels that error.", "As the Fermi level rises through the gap, the defect's charge goes from +2 to 0. (+2/0) lies 0.41 eV above the valence-band top and 0.23 eV below the conduction-band bottom. It takes more than one electron at once, but there the charge +1 lies 0.02 eV higher, so near that a negative U isn't shown. No negative state was found to be stable in the gap.", "Counting from the valence-band top, the study from r²SCAN's energies, in the same gap, has (+2/0) at 0.42 eV.", "At a charge of 0, its 3 nearest Pt (at first 2.61 Å away) move about 0.05 Å outwards, and its nearest Sn (at first 2.66 Å away) moves about 0.45 Å inwards. At a charge of +2, its 3 nearest Pt (at first 2.61 Å away) move about 0.1 Å outwards, and its nearest Sn (at first 2.66 Å away) moves about 0.2 Å outwards.", "The remaining notes are on the crystal's structure and ground state.", "In r²SCAN, a gap as narrow as this crystal's is often half the real one, or less."]}, "run_times": {"this_property": ["Our DFT code, r²SCAN single point (12 atoms, 36 k-points): 12 s on 4 vCPUs (AMD EPYC).", "Our DFT code, HSE06 single point with band energies, 2 runs (12 atoms, 54 k-points): 1.8 min (bands at 1 k-point) and 2.9 min (bands at 6 k-points) on 16 vCPUs (AMD EPYC).", "Our DFT code, HSE06 single point (12 atoms, 54 k-points): 75 s on 16 vCPUs (AMD EPYC).", "Our DFT code, r²SCAN single point with band energies (12 atoms, 5×5×5 k-mesh, bands at 4 k-points): 19 s on 4 vCPUs (AMD EPYC).", "Our DFT code, r²SCAN DFPT Γ-point phonons, permittivity and Born charges with their ground state (12 atoms, 150 k-points, 576-point k-mesh for the density and further k-points of its own for the field's response): 5.6 min on 16 vCPUs (AMD EPYC).", "pydefect, finite-size charge corrections, 15 runs: 2 to 3 s each on 4 vCPUs, summing to 32 s.", "Our DFT code, HSE06 single point of the perfect supercell for the step to the valence-band top (48 atoms, 1 k-point): 30 s on 16 vCPUs (Intel Xeon).", "Our DFT code, HSE06 single point with band edges for the step to the valence-band top (12 atoms, 64 k-points): 52 s on 16 vCPUs (Intel Xeon).", "Its runs, timed or not, include those on the perfect crystal, and the semilocal search for the defect's structures."]}}